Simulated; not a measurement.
{"formula": "C13H8Cl2O", "space_group": "C2/c", "property": "orbital make-up of the electronic states", "method": {"name": "r²SCAN+rVV10, with Löwdin's projections of the states", "program": "our DFT code", "known_error": "In our tests on 61 crystals, our DFT code and VASP agreed within 0.05 eV on a centre and 1 point on a share nine times in ten, but another choice of orbitals often changes a share by 10 to 60% of itself, and typically moves a centre by 0.1 eV, or by 0.3 for an early metal's d and 0.7 for a metal's p."}, "notes": ["Our DFT code projects the states on free atoms' orbitals, made orthogonal by Löwdin's method, and our own script averages over energy, so counts and shares are approximate.", "A shell's centre is the mean energy of the middle 80% of its filled states, over all its element's atoms, and its marks are the means around their 10% and 90% points. Its count includes its share of the bonds, so a formally empty shell has one too.", "What a shell has below the lowest energy that is counted, as in the 2s bands of N, O and F, is left out, so its count can be short.", "Energies are from the valence-band top, and states are counted down to −12 eV. A shell may have gaps between its marks, so its centre is a mean and needn't be a level. Weight in a distant band can pull a mark far out, and the centre too.", "The shares of the highest filled and the lowest empty state are means over any states that are degenerate with them. Those within 0.3 eV can differ, since a flatter band nearby can outweigh that state.", "The rest of the states lies in shells that aren't named, such as most elements' outer s, or in no orbital, as between the atoms.", "The remaining notes are on the crystal's structure and ground state.", "In a crystal of molecules, the gap in r²SCAN+rVV10 was typically 35 to 45% narrower than by G₀W₀ in our tests."], "values": {"filled_shells": {"C 2p": {"electrons_per_atom": 2.8, "centre_eV": -4.49, "lower_mark_eV": -9.2, "upper_mark_eV": -0.7}, "H 1s": {"electrons_per_atom": 0.7, "centre_eV": -5.5, "lower_mark_eV": -9.6, "upper_mark_eV": -2.8}, "O 2p": {"electrons_per_atom": 4.6, "centre_eV": -2.84, "lower_mark_eV": -6.2, "upper_mark_eV": -0.1}, "Cl 3p": {"electrons_per_atom": 5.1, "centre_eV": -2.82, "lower_mark_eV": -6.2, "upper_mark_eV": -0.9}}, "shares_within_0.3_eV_of_the_valence_band_top_percent": {"C 2p": 43, "O 2p": 41, "Cl 3p": 13, "H 1s": 1, "the rest": 3}, "shares_within_0.3_eV_of_the_conduction_band_bottom_percent": {"C 2p": 73, "O 2p": 20, "Cl 3p": 3, "H 1s": 1, "the rest": 4}, "shares_of_the_highest_filled_state_percent": {"C 2p": 45, "O 2p": 41, "Cl 3p": 11, "H 1s": 1, "the rest": 2}, "shares_of_the_lowest_empty_state_percent": {"C 2p": 71, "O 2p": 22, "Cl 3p": 3, "H 1s": 1, "the rest": 3}}, "structure": {"cell": {"a": 24.245, "b": 5.984, "c": 7.226, "beta": 97.33}, "sites": [["C", "4e", 0, 0.0118, 0.25], ["C", "8f", 0.0531, 0.1371, 0.2922], ["C", "8f", 0.0549, 0.3495, 0.3726], ["C", "8f", 0.1031, 0.0362, 0.2589], ["C", "8f", 0.1047, 0.4622, 0.4161], ["C", "8f", 0.1533, 0.1478, 0.2991], ["C", "8f", 0.1534, 0.3615, 0.3761], ["H", "8f", 0.017, 0.4291, 0.4016], ["H", "8f", 0.1019, 0.1295, 0.6978], ["H", "8f", 0.1056, 0.3726, 0.9773], ["H", "8f", 0.1918, 0.0722, 0.2698], ["O", "4e", 0, 0.8068, 0.25], ["Cl", "8f", 0.2149, 0.4891, 0.9183]], "relaxed_in": "r²SCAN+rVV10", "starting_structure": "a measured one from the Crystallography Open Database"}, "ground_state": {"method": "r²SCAN+rVV10", "program": "our DFT code", "energy_above_hull_meV_per_atom": 220, "magnetic_order": "none"}, "run_times": {"this_property": ["Our DFT code, r²SCAN+rVV10 single point with density of states (48 atoms, 100 k-points, 800-point k-mesh for the density of states): 1.7 min on 16 vCPUs (Intel Xeon)."]}}